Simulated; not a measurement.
{"formula": "C14H20N2S2", "space_group": "P2_1/c", "property": "band gap", "method": {"name": "HSE06, without phonons or spin–orbit coupling, but for the values that name the coupling", "program": "dft", "known_error": ""}, "notes": ["Coordinates of k are in the reciprocal axes of the conventional cell."], "caution": "The crystal's structure or ground state is in some doubt; see the notes after the results.", "structure": {"cell": {"a": 7.577, "b": 9.734, "c": 10.171, "beta": 114.24}, "sites": [["C", "4e", 0.0077, 0.0521, 0.0523], ["C", "4e", 0.0292, 0.7509, 0.3189], ["C", "4e", 0.1237, 0.1667, 0.2586], ["C", "4e", 0.2655, 0.0743, 0.5125], ["C", "4e", 0.2662, 0.1892, 0.4104], ["C", "4e", 0.3843, 0.5037, 0.2714], ["C", "4e", 0.4059, 0.1008, 0.6679], ["H", "4e", 0.0738, 0.6555, 0.7838], ["H", "4e", 0.1187, 0.0631, 0.5067], ["H", "4e", 0.2357, 0.2124, 0.9488], ["H", "4e", 0.2388, 0.4995, 0.2694], ["H", "4e", 0.3018, 0.5231, 0.9754], ["H", "4e", 0.3804, 0.2043, 0.6981], ["H", "4e", 0.4117, 0.1978, 0.4122], ["H", "4e", 0.4067, 0.6083, 0.2423], ["H", "4e", 0.4451, 0.5992, 0.8233], ["H", "4e", 0.4887, 0.0142, 0.8821], ["N", "4e", 0.1418, 0.0542, 0.1845], ["S", "4e", 0.1527, 0.6891, 0.4898]], "relaxed_in": "r²SCAN+rVV10", "starting_structure": "a measured one from the Crystallography Open Database"}, "values": {"band_gap_eV": 3.27, "gap_type": "direct", "valence_top_at": "Γ", "conduction_bottom_at": "Γ", "least_direct_gap_eV": 3.27, "band_gap_with_spin_orbit_eV": 3.27}, "ground_state": {"method": "r²SCAN+rVV10", "program": "dft", "energy_above_hull_meV_per_atom": 125, "band_gap_eV": 2.59, "magnetic_order": "none"}, "notes_on_the_results": {"notes": ["The valence bands are as high at the zone-boundary point k = (0.5, 0, 0), to within 0.01 eV.", "Spin–orbit coupling doesn't change the gap in r²SCAN on this structure, and so is taken not to change HSE06's.", "The remaining notes are on the crystal's structure and ground state.", "Its volume ends 9% smaller and its cell's a ends 6% shorter than in the measured structure from which it began. The calculation leaves out thermal and zero-point expansion."]}, "run_times": {"this_property": ["HSE06 single point with band energies (76 atoms, 20 k-points, bands at 6 k-points): 59 s on 32 vCPUs (Intel Xeon).", "r²SCAN single point, 2 runs (76 atoms): 12 s (20 k-points) and 24 s (60 k-points) on 16 vCPUs (Intel Xeon).", "r²SCAN single point with band energies, 2 runs (76 atoms, 20 k-points): 21 s (bands at 21 k-points) and 26 s (bands at 50 k-points) on 16 vCPUs (Intel Xeon).", "r²SCAN+SOC single point with band energies (76 atoms, 20 k-points, with a search for the band edges over many further k-points): 43 s on 16 vCPUs (Intel Xeon).", "Together these used 65 vCPU-minutes.", "Of these, the runs added for a study of the band edges with spin–orbit coupling (methods run: r²SCAN, r²SCAN+SOC) used 34 vCPU-minutes.", "A calculation may also rest on runs that weren't added for it."]}}